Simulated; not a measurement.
{"formula": "Cu3TiCl2F6", "space_group": "P-1", "property": "magnetic ground state among collinear orders", "method": {"name": "r²SCAN+U (U = 3 eV on Cu and 1.4 eV on Ti)", "program": "dft", "known_error": "It can choose the wrong order, or give one to a crystal that really has none, and on three antiferromagnets of divalent Cu in our tests, r²SCAN with a U made the strongest coupling 1.3 to 1.9 times the measured one. Its competing phases and elements may have used any of our builds. Put on one zero, their energies agreed within 0.13 meV per atom in nine of ten, but about one magnetic run in fifty ended in another state."}, "notes": ["The moments are spins alone, and a site's is that within a sphere whose radius is about 0.4 of its atom's shortest bond.", "A label such as Cu3 counts that element's sites, in the structure's order.", "In our tests on five chlorides and bromides, the gap in r²SCAN with a U was up to 1.5 eV too narrow. We have tested no fluoride, whose gap may be several eV too narrow.", "With a U, an order of the d orbitals can distort a crystal far more than it really does."], "caution": "Some of these results are doubtful; see the notes after them.", "values": {"magnetic_order": "antiferromagnetic", "kind_of_order_is_decided_in_this_method": false, "net_moment_μB_per_formula_unit": 0.0, "site_moments_μB": {"Cu3": [0.82, -0.82], "F2": [0.04, -0.04], "F3": [0.04, -0.04]}, "list_of_orders_from_another_structure_or_filling": [{"order": "the ground state's order (spins opposed in none of the Cu–Cu pairs at 5.16 Å, all at 5.29 Å and half at 8.44 Å)", "energy_meV_per_magnetic_atom": -2.9}, {"order": "spins opposed in all of the Cu–Cu pairs at 5.16 Å, none at 5.29 Å and none at 8.44 Å", "energy_meV_per_magnetic_atom": -2.8}, {"order": "spins opposed in all of the Cu–Cu pairs at 5.16 Å, all at 5.29 Å and half at 8.44 Å", "energy_meV_per_magnetic_atom": -0.3}, {"order": "parallel spins", "energy_meV_per_magnetic_atom": 0}]}, "structure": {"cell": {"a": 5.159, "b": 5.287, "c": 8.386, "alpha": 72.9, "beta": 74.23, "gamma": 89.98}, "sites": [["Cu", "1a", 0, 0, 0], ["Cu", "1c", 0, 0.5, 0], ["Cu", "1f", 0.5, 0, 0.5], ["Ti", "1g", 0, 0.5, 0.5], ["Cl", "2i", 0.316, 0.819, 0.8528], ["F", "2i", 0.0407, 0.6205, 0.2665], ["F", "2i", 0.2057, 0.2101, 0.4695], ["F", "2i", 0.3201, 0.7101, 0.4683]], "relaxed_in": "r²SCAN+U (U = 3 eV on Cu and 1.4 eV on Ti)", "starting_structure": "a calculated one from the Alexandria database"}, "ground_state": {"method": "r²SCAN+U", "program": "dft", "energy_above_hull_meV_per_atom": 60}, "notes_on_the_results": {"notes": ["By their coarse meshes of k-points, the list's energies can be several meV off.", "The runs in the list of orders had another structure, spin state or filling of the orbitals than the ground state, so their energies don't measure the coupling of its spins.", "The crystal's relaxation began in space group C2/m with 12 atoms in the primitive cell, and didn't keep that symmetry.", "The magnetic order is undecided, since the lowest states are too close to rank with confidence. One of them has a net moment of 1.0 μB per formula unit, and the values are for another. Spins are parallel out to 5.16 Å, and opposed in all of the Cu3–Cu3 pairs at 5.29 Å and in all at 7.39 Å. The spins form alternating (011) layers, 5.0 Å apart.", "This is the lowest state found from 26 collinear starts. The list's distances and energies, per magnetic atom, are from rougher runs with fewer k-points, on one structure from earlier in the search, far from the final one. With the two compared states relaxed and with the full k-points, this state lies 0.5 meV per magnetic atom below parallel spins. The list leaves out further states, from 0.0 up. The atoms that count as magnetic here are 1/3 of the Cu.", "Parallel spins gain 54 meV per magnetic atom by a distortion that changes the crystal's symmetry, to which an opposed order led, and the comparison allows for that.", "The electrons with a U may settle in several states, and this is the lowest that a search found in this cell. The orbitals with a U have less symmetry than the starting structure, and the atoms were free to follow."]}}